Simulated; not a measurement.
{"formula": "Nb2RuPd", "space_group": "P4/mmm", "property": "orbital make-up of the electronic states", "method": {"name": "r²SCAN, with Löwdin's projections of the states", "program": "our DFT code", "known_error": "In our tests on 61 crystals, our DFT code and VASP agreed within 0.05 eV on a centre and 1 point on a share nine times in ten, but another choice of orbitals often changes a share by 10 to 60% of itself, and typically moves a centre by 0.1 eV, or by 0.3 for an early metal's d and 0.7 for a metal's p."}, "notes": ["Our DFT code projects the states on free atoms' orbitals, made orthogonal by Löwdin's method, and our own script averages over energy, so counts and shares are approximate.", "A shell's centre is the mean energy of the middle 80% of its filled states, over all its element's atoms, and its marks are the means around their 10% and 90% points. Its count includes its share of the bonds, so a formally empty shell has one too.", "Energies are from the Fermi level, and states are counted down to −12 eV, or −17 for Nb 4d. A shell may have gaps between its marks, so its centre is a mean and needn't be a level. Weight in a distant band can pull a mark far out, and the centre too.", "Densities of states are of both spins, and are converged to about 5%, except beside narrow peaks and in dips. Those at the Fermi level are averaged over about 0.1 eV, so beside a steep edge they take in its tail.", "The rest of the states lies in shells that aren't named, such as most elements' outer s, or in no orbital, as between the atoms. Most metals' empty p shells aren't projected on, so their neighbours' counts and shares take in part of that weight."], "structure": {"cell": {"a": 2.887, "c": 7.687}, "sites": [["Nb", "2g", 0, 0, 0.234], ["Ru", "1c", 0.5, 0.5, 0], ["Pd", "1d", 0.5, 0.5, 0.5]], "relaxed_in": "r²SCAN", "starting_structure": "a calculated one from the Alexandria database"}, "values": {"filled_shells": {"Nb 4d": {"electrons_per_atom": 4.1, "centre_eV": -2.46, "lower_mark_eV": -4.8, "upper_mark_eV": -0.4}, "Ru 4d": {"electrons_per_atom": 7.2, "centre_eV": -2.82, "lower_mark_eV": -4.6, "upper_mark_eV": -0.9}, "Pd 4d": {"electrons_per_atom": 9.2, "centre_eV": -3.65, "lower_mark_eV": -5.0, "upper_mark_eV": -1.9}}, "states_at_the_fermi_level_per_eV_per_atom": 0.66, "mean_states_per_eV_per_atom_in_ranges_from_the_fermi_level": {"−1.5 to 0 eV": 0.92, "−0.3 to 0 eV": 0.73, "0 to 0.3 eV": 0.79, "0 to 1.5 eV": 0.79}, "shares_at_the_fermi_level_percent": {"Nb 4d": 64, "Ru 4d": 18, "Pd 4d": 8, "the rest": 11}, "states_at_the_fermi_level_per_eV_per_atom_of_its_element": {"Nb 4d": 0.85, "Ru 4d": 0.48, "Pd 4d": 0.2}}, "ground_state": {"method": "r²SCAN", "program": "our DFT code", "energy_above_hull_meV_per_atom": 85, "magnetic_order": "none"}, "notes_on_the_results": {"notes": ["Within 1.5 eV of the Fermi level the density of states, per eV and atom and averaged over about 0.1 eV, is highest (1.20) at −0.70 eV. Within 1.5 eV of the Fermi level it is lowest (0.58) at +0.95 eV."]}, "run_times": {"this_property": ["Our DFT code, r²SCAN single point with density of states (4 atoms, 720 k-points, 4,761-point k-mesh for the density of states): 22 s on 4 vCPUs (AMD EPYC)."]}}